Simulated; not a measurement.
{"formula": "TmCoSn", "space_group": "Pnma", "property": "surface energy and work function", "of": {"face": "(1 0 1)", "termination": "TmSn, with Tm at 0.25 Å beneath it as cut"}, "method": {"name": "r²SCAN on a slab", "program": "our DFT code", "known_error": "In our r²SCAN tests on four faces of Fe and Ni, work functions were 0.25 to 1.0 eV too low, and Fe's mean surface energy matched measurement; other magnets' are untested."}, "notes": ["The slab was started in the crystal's magnetic order, and no other was tried at the face.", "The surface stress is rough: in our test on one face of a metal, it went from 0.8 to 1.9 N/m with the mesh and the thickness.", "The moments are sizes, for each element's outermost atoms, however deep those lie. Each is within a sphere whose radius is about 0.4 of its atom's shortest bond, so a change in that bond at the face changes the value by that alone.", "The cut breaks 12.8 Tm–Co (3.09 to 3.64 Å), 12.8 Tm–Sn (3.08 to 3.24 Å), 4.3 Co–Sn (2.63 Å) and 4.3 Tm–Tm (3.64 Å) bonds per nm², for the two new faces together.", "The slab is bare and stoichiometric. A learned potential (PET-OMat) chose its cut and starting positions, from which r²SCAN relaxed it. A reconstruction may have been missed, and no other thickness was tried.", "The values leave out spin–orbit coupling.", "The remaining notes are on the crystal's structure and ground state.", "Tm is calculated as trivalent, with its 4f electrons held in the core, so their moment and levels are left out. Its PAW file is pslibrary's, regenerated with an added f projector that was set by agreement with VASP.", "r²SCAN puts the magnetic metals Cr, Fe and Co too low in energy beside many of their compounds, so one that has been made can seem unstable, most of all where that element is among its competing phases.", "The ground state's values with spin–orbit coupling are our DFT code's without it, plus the changes that VASP finds in r²SCAN, since our DFT code can't add it with our PAW files that hold 4f electrons in the core.", "r²SCAN can give a metal moments that are too large, or that the real one lacks, and can choose the wrong order."], "caution": "The crystal's structure or ground state is in some doubt; see the notes after the results.", "structure": {"cell": {"a": 7.197, "b": 4.545, "c": 7.403}, "sites": [["Tm", "4c", 0.0227, 0.25, 0.2146], ["Co", "4c", 0.3418, 0.25, 0.9345], ["Sn", "4c", 0.2118, 0.25, 0.6024]], "relaxed_in": "r²SCAN", "starting_structure": "a calculated one from the Materials Project", "slab": {"atoms": 24, "thickness_A": 10.3, "surface_cell": {"a": 4.55, "b": 10.32, "gamma": 90.0}}}, "values": {"surface_energy_J_per_m2": 1.14, "work_function_eV": 3.51, "tensile_surface_stress_averaged_over_directions_N_per_m": 1.0, "outer_atoms_move_out_from_slab_middle_A": {"Sn": 0.05, "Tm": -0.14}, "moment_within_spheres_of_topmost_atoms_μB": {"Co": 1.61}, "their_moment_within_spheres_in_the_crystal_μB": {"Co": 1.54}}, "ground_state": {"method": "r²SCAN", "program": "our DFT code", "energy_above_hull_meV_per_atom": 14, "magnetic_order_without_4f_moments": "antiferromagnetic"}, "notes_on_the_results": {"notes": ["The remaining notes are on the crystal's structure and ground state.", "Learned potentials relaxed some other structures of this formula and put them higher, and DFT didn't calculate them, so one may still be lower.", "A non-collinear magnetic order, of which none was calculated, is likely to be lower."]}, "run_times": {"this_property": ["The learned potential PET-OMat, first guess at the structure, which DFT may not use (12 atoms): 9 s on 4 vCPUs (AMD EPYC).", "The learned potential PET-OMat, screening and relaxations of candidate slabs, 3 runs (at most 96 atoms): from 50 s (1 face) to 4.3 min (14 faces) on 16 vCPUs (AMD EPYC), summing to 6.1 min.", "Our DFT code, r²SCAN relaxation in a fixed cell, 3 runs (24 atoms, spin-polarised, cell with vacuum): from 79 s (40 k-points, 5 steps) to 2.8 min (48 k-points, 6 steps) on 16 vCPUs (AMD EPYC), summing to 5.6 min.", "Our DFT code, r²SCAN single point, 6 runs (spin-polarised): from 58 s (12 atoms, 936 k-points) to 5.8 min (24 atoms, 96 k-points, cell with vacuum) on 16 vCPUs (AMD EPYC), summing to 14 min.", "Together these used 6.9 vCPU-hours.", "These runs were for 3 cuts of its faces together."]}}